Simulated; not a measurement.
{"formula": "CaZrRh", "space_group": "P4/nmm", "property": "optical response and colour of a metal", "method": {"name": "r²SCAN", "program": "dft", "known_error": "In our tests on 21 metals, its reflectance near 633 nm missed the measured one by 4 percentage points in the median, but by 19 to 28 in copper, TiN and AuAl₂, and in an earlier test by 38 in VN."}, "notes": ["The spectrum is that of independent particles, without local fields or spin–orbit coupling. The free electrons' damping isn't calculated, but taken as 0.1 eV. The transitions between bands are smeared by 0.1 eV, and their lifetimes, which would smooth peaks and dips, are left out.", "A reflectance is a flat surface's at normal incidence, and the colour is that of its mirror reflection in daylight. They and ε are means over polarisations. The film is free-standing and has that mean ε, and the sunlight is AM1.5G. The sphere is far smaller than the wavelength, and a value for a range is a mean over photon energy. The dip is the lowest clear local minimum from 390 to 750 nm, and its place is only rough.", "The lowest plasmon is taken as the first energy at which ε₁ rises through zero with an ε₂ under 2, or under 5 if that zero is sharp. The strongest peak of energy loss can lie far higher. Over 8 eV ε₁ often grazes zero, so the plasmon can be many eV wide, and another zero could have counted. Its energy hasn't been tested against measurement."], "structure": {"origin_choice": 2, "cell": {"a": 4.591, "c": 7.048}, "sites": [["Ca", "2c", 0.25, 0.25, 0.3705], ["Zr", "2a", 0.75, 0.25, 0], ["Rh", "2c", 0.25, 0.25, 0.8117]], "relaxed_in": "r²SCAN", "starting_structure": "a calculated one from the Alexandria database"}, "values": {"unscreened_plasma_energy_of_free_electrons_eV": 3.04, "least_unscreened_plasma_energy_over_polarisations_eV": 1.69, "polarisation_of_plasmon_and_onset": "across c", "lowest_plasmon_eV": 11.77, "interband_onset_eV": null, "reflectance_percent": {"450 nm": 40, "550 nm": 37, "633 nm": 50, "650 nm": 53}, "permittivity_at_633_nm": {"ε1": -1.8, "ε2": 12}, "dip_in_reflectance": {"wavelength_nm": 570, "reflectance_percent": 34}, "interband_ε2": {"0.5 eV": 10, "0.75 eV": 12, "1 eV": 23, "1.25 eV": 27, "1.5 eV": 24, "2 eV": 11, "3 eV": 12, "5 eV": 8.8}, "plasmonic_quality_−ε1/ε2_at_633_nm": 0.15, "colour_CIELAB": {"L*": 70, "a*": 5, "b*": 0, "C*": 5}, "sunlight_absorbed_by_an_opaque_piece_percent": 50, "daylight_through_a_10_nm_film_percent": 39, "width_of_hyperbolic_range_eV": 0.05, "absorption_of_a_small_sphere_in_water_um2_per_um3": {"400 to 700 nm": 18, "700 to 1350 nm": 5.3}, "mean_interband_ε2_from_800_to_2500_nm": 20}, "ground_state": {"method": "r²SCAN", "program": "dft", "energy_above_hull_meV_per_atom": 67, "magnetic_order": "none"}, "notes_on_the_results": {"notes": ["The free electrons' plasma energy is 3.04 eV (3.5 across c and 1.7 along c). The plasmon is given for light polarised across c, where the crystal conducts best. That polarisation's ε₁ first rises through zero at 0.77 eV, but with an ε₂ of 12 that is too damped to count as a plasmon. The lowest zero that is sharp, or has little loss, is the plasmon at 11.77 eV.", "Up to 8 eV, the mean ε₂ of the transitions between bands has local peaks of 27 at 1.2 eV, 13 at 3.1 eV, 12 at 3.9 eV and 11 at 4.6 eV. For light polarised across c, the ε₂ of the transitions between bands is already over 1 at 0.3 eV, the lowest energy that is looked at, so no onset is given. A clear window, in which it stays under 1 just above the plasmon, is looked for only where the plasmon lies under 5 eV.", "At 633 nm, by axis, ε is −3.7 + 9.0i across c and 2.1 + 17i along c. Depending on the polarisation, it reflects 51% across c and 49% along c, a contrast of 2 points.", "Between 0.5 and 5 eV, a small sphere of it in water absorbs with its most prominent peak at 4.16 eV, where its cross-section for each volume is 46 μm² per μm³ and ε is −0.89 + 8.5i for the polarisation that absorbs most. By 5 eV that cross-section has risen further, to 59. The sphere's plasmon needs ε₁ near −3.5 and a small ε₂.", "From 0.61 eV to 0.66 eV the crystal is hyperbolic: ε₁ is negative for one polarisation and positive for another, and in both larger in size than ε₂. The loss matters least at 0.66 eV, where ε is −12 + 12i across c and 21 + 19i along c. Its lower end is set by the positive ε₁, and just beyond it ε is 20 + 20i along c. Its upper end is set by the negative ε₁, and just beyond it ε is −11 + 11i across c."]}, "run_times": {"this_property": ["r²SCAN single point with independent-particle optics (6 atoms, 384 k-points, 192-point k-mesh for the optics, 112 bands, k·p interpolation between the k-points): 56 s on 4 vCPUs (AMD EPYC)."]}}